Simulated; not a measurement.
{"formula": "BiTeSe", "space_group": "C2/m", "property": "surface energy and band edges", "of": {"face": "(1 0 -1)", "termination": "Te, with Bi at 0.84 Å beneath it as cut"}, "method": {"name": "r²SCAN+rVV10 on a slab, with HSE06 for the band edges that are marked so", "program": "dft", "known_error": "In our tests on ten faces, ionisation energies were on average 0.4 eV off in HSE06 and 0.8 in r²SCAN, and up to 1.1 and 1.7 too low (MgO), and seven faces' affinities 0.3 and 0.4 eV off on average, and up to 0.9 and 1.2; the surface energy is untested."}, "notes": ["The band edges are the crystal's own, and leave out the face's states in the gap.", "The slab is bare and stoichiometric. A learned potential (PET-OMat) chose its cut and starting positions, from which r²SCAN+rVV10 relaxed it, with its middle held. A reconstruction may have been missed.", "The remaining notes are on the crystal's structure and ground state.", "The ground state's two gaps alone don't show whether spin–orbit coupling has inverted the bands.", "Without spin–orbit coupling, the gap in r²SCAN+rVV10 of a compound of Pb, Bi or Po can be far wider than the real one, as it is in PbTe and Bi₂Te₃.", "With spin–orbit coupling a gap in r²SCAN+rVV10 is usually too narrow, unless the bands are inverted, so it needn't be nearer the real one than the gap without."], "caution": "Some of these results are doubtful; see the notes after them.", "values": {"surface_energy_J_per_m2": 0.39, "ionisation_energy_eV": 4.94, "electron_affinity_eV": 4.57, "ionisation_energy_hse06_eV": 5.08, "electron_affinity_hse06_eV": 4.4, "gap_at_face_eV": 0.27, "filled_surface_states_above_valence_top_eV": 0.1, "tensile_surface_stress_averaged_over_directions_N_per_m": -0.1, "outer_atoms_move_out_from_slab_middle_A": {"Te": -0.43}}, "structure": {"cell": {"a": 15.95, "b": 4.333, "c": 5.95, "beta": 106.44}, "sites": [["Bi", "4i", 0.1621, 0, 0.2492], ["Te", "4i", 0.4809, 0, 0.7525], ["Se", "4i", 0.2086, 0, 0.7227]], "relaxed_in": "r²SCAN+rVV10", "starting_structure": "a calculated one from the Alexandria database", "slab": {"atoms": 42, "thickness_A": 20.7, "surface_cell": {"a": 4.33, "b": 15.36, "gamma": 90.0}}}, "ground_state": {"method": "r²SCAN+rVV10", "program": "dft", "energy_above_hull_meV_per_atom": 52, "magnetic_order": "none"}, "notes_on_the_results": {"notes": ["Relaxing moves Bi atoms by up to 1.1 Å, so the values are of a face that has rearranged, and may no longer end as it was cut.", "The cut breaks 3.0 Bi–Se (2.70 Å) and 3.0 Te–Te (3.23 Å) bonds per nm², besides 3.0 Bi–Se (3.42 Å) contacts, for the two new faces together.", "The values leave out spin–orbit coupling, which takes the crystal's gap from 0.37 to 0.22 eV, and can move both band edges. If it inverts the bands, the real face may have states that cross the gap.", "Another cut of this face, which the learned potential puts about as low or lower, wasn't calculated to the end or failed a check."]}, "run_times": {"this_property": ["The learned potential PET-OMat, first guess at the structure, which DFT may not use (6 atoms): 10 s on 4 vCPUs (AMD EPYC).", "The learned potential PET-OMat, screening and relaxations of candidate slabs, 3 runs (at most 128 atoms): from 38 s (1 face) to 1.9 min (14 faces) on 16 vCPUs (AMD EPYC), summing to 3.6 min.", "r²SCAN+rVV10 relaxation in a fixed cell (18 atoms, 18 k-points, cell with vacuum, 8 steps): 1.9 min on 4 vCPUs (Intel Xeon 6975P-C).", "r²SCAN+rVV10 relaxation in a fixed cell, 8 runs (cell with vacuum): from 36 s (24 atoms, 18 k-points, 4 steps) to 5.0 min (42 atoms, 27 k-points, 11 steps) on 16 vCPUs (Intel Xeon), summing to 13 min.", "r²SCAN+rVV10 single point, 6 runs: from 14 s (6 atoms, 168 k-points) to 50 s (18 atoms, 28 k-points, cell with vacuum) on 4 vCPUs, summing to 3.0 min.", "r²SCAN+rVV10 single point, 9 runs: from 19 s (30 atoms, 8 k-points, cell with vacuum) to 2.3 min (42 atoms, 52 k-points, cell with vacuum) on 16 vCPUs (Intel Xeon), summing to 6.3 min.", "r²SCAN+rVV10 single point with band energies, 3 runs (cell with vacuum): from 60 s (24 atoms, 28 k-points, bands at 35 k-points) to 84 s (42 atoms, 14 k-points, bands at 21 k-points) on 16 vCPUs (Intel Xeon), summing to 3.5 min.", "r²SCAN+rVV10 single point with band energies, 2 runs (6 atoms, bands at 1 k-point): 8 s (100 k-points) and 9 s (135 k-points) on 4 vCPUs (Intel Xeon).", "HSE06 single point with band energies (6 atoms, 100 k-points, bands at 8 k-points): 27 s on 16 vCPUs (AMD EPYC).", "HSE06 single point, 3 runs (8 k-points, cell with vacuum): from 53 s (18 atoms) to 4.0 min (30 atoms) on 16 vCPUs (Intel Xeon), summing to 6.0 min.", "Together these used 9.0 vCPU-hours.", "These runs were for 4 cuts of its faces together."]}}